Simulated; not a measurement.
{"formula": "Ca3Hf2ZrP6", "space_group": "C2/m", "property": "plasma frequency and Fermi velocity", "method": {"name": "r²SCAN", "program": "The DFT code and BoltzTraP2 26.3.1", "known_error": "In our tests on 28 metals, its plasma frequencies missed the measured ones by 13% in the median and were mostly too high, most of all in the magnets Fe and FeSn, at 1.7 and 2.6 times the measured."}, "notes": ["BoltzTraP2 interpolated the bands from 251 irreducible k-points. The sums over the Fermi surface are at 300 K, without spin–orbit coupling. The plasma frequency is Drude's, unscreened. All electrons are taken to have one mean free path λ, which isn't calculated. Correlations that make electrons heavier are left out."], "values": {"plasma_frequency_eV": 2.0, "rms_fermi_velocity_1e5_m_per_s": 5.55, "resistivity_times_mean_free_path_1e-16_ohm_m2": 69.7, "lowest_plasma_frequency_eV": 1.74, "highest_plasma_frequency_eV": 2.14, "resistivity_times_mean_free_path_along_best_axis_1e-16_ohm_m2": 62.0, "resistivity_times_mean_free_path_along_worst_axis_1e-16_ohm_m2": 88.7}, "structure": {"cell": {"a": 6.655, "b": 11.525, "c": 6.954, "beta": 108.6}, "sites": [["Ca", "2a", 0, 0, 0], ["Ca", "4g", 0, 0.3341, 0], ["Hf", "4h", 0, 0.1668, 0.5], ["Zr", "2d", 0, 0.5, 0.5], ["P", "4i", 0.2385, 0, 0.7224], ["P", "8j", 0.2422, 0.3322, 0.7227]], "relaxed_in": "r²SCAN", "starting_structure": "a calculated one from the Alexandria database"}, "ground_state": {"method": "r²SCAN", "program": "dft", "energy_above_hull_meV_per_atom": 0, "magnetic_order": "none"}, "notes_on_the_results": {"notes": ["The plasma frequency is 2.14 eV along b, 2.10 along a and 1.74 normal to the ab plane, with a root mean square of 2.00. On their own k-mesh, these sums have 0.10 states per eV and atom at the Fermi level.", "The resistivity times λ is 62.0 × 10⁻¹⁶ Ω m² along b, 64.0 along a and 88.7 normal to the ab plane, with a harmonic mean of 69.7."]}, "run_times": {"this_property": ["r²SCAN single point with band energies, 3 runs (12 atoms, 192 k-points): from 14 s (bands at 94 k-points) to 33 s (bands at 320 k-points) on 16 vCPUs (AMD EPYC), summing to 71 s.", "BoltzTraP2, band interpolation and Boltzmann transport, 2 runs (12 atoms, 6 bands): 5 s (94 irreducible k-points) and 6 s (251 irreducible k-points) on 4 vCPUs (AMD EPYC).", "Together these used 20 vCPU-minutes."]}}